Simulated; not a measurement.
{"formula": "FeGeAsO", "space_group": "Pmc2_1", "property": "electric field gradients and quadrupole couplings", "method": {"name": "r²SCAN", "program": "dft", "known_error": "In our tests on 74 crystals, none a known magnet or with a U, 83 quadrupole couplings lay typically 10% from the measured ones, but small ones can be far off, and in four salts with nearly degenerate d orbitals Fe's Mössbauer splittings were mostly 1.6 to 3 times too large."}, "notes": ["The gradients are for atoms at rest. Vzz is the tensor's principal value of largest size. A coupling is the size of eQVzz/h, for the isotope's tabulated quadrupole moment Q (Stone, IAEA, INDC(NDS)-0833, 2021).", "The gradients are those of the magnetic state, whose order, uneven filling of the orbitals or slight distortion can give a site a gradient or an asymmetry that the structure's symmetry forbids. Where it makes a site's atoms differ, the largest is given. An NQR line leaves out the hyperfine field of that order, which would split it.", "The remaining notes are on the crystal's structure and ground state.", "r²SCAN can give a metal moments that are too large, or that the real one lacks, and can choose the wrong order."], "caution": "Some of these results are doubtful; see the notes after them.", "structure": {"cell": {"a": 3.542, "b": 5.68, "c": 7.104}, "sites": [["Fe", "2a", 0, 0.243, 0], ["Ge", "2b", 0.5, 0.2198, 0.4565], ["As", "2a", 0, 0.3756, 0.6688], ["O", "2b", 0.5, 0.1131, 0.0158]], "relaxed_in": "r²SCAN", "starting_structure": "a calculated one from the Open Quantum Materials Database"}, "values": {"sites": {"Fe": {"Vzz_1e21_V_per_m2": -2.79, "asymmetry": 0.2}, "Ge": {"Vzz_1e21_V_per_m2": 8.66, "asymmetry": 0.21, "isotope": "73Ge", "quadrupole_coupling_size_MHz": 41.0, "highest_NQR_line_MHz": 6.81}, "As": {"Vzz_1e21_V_per_m2": 9.11, "asymmetry": 0.59, "Vzz_axis": "at 50° to its shortest bond (to Fe)", "isotope": "75As", "quadrupole_coupling_size_MHz": 68.5, "highest_NQR_line_MHz": 36.2}, "O": {"Vzz_1e21_V_per_m2": -6.14, "asymmetry": 0.25, "isotope": "17O", "quadrupole_coupling_size_MHz": 3.8, "highest_NQR_line_MHz": 1.13}}}, "ground_state": {"method": "r²SCAN", "program": "dft", "energy_above_hull_meV_per_atom": 336, "magnetic_order": "antiferromagnetic"}, "notes_on_the_results": {"notes": ["By Löwdin's projections, As's p orbital along the axis of Vzz holds 1.16 electrons, and the two across it 1.29 each on average. These counts move charge from anions to cations, so they compare only between sites with like neighbours, and to about 0.03 electron. In our tests an imbalance of under 0.2 electron followed the gradient poorly.", "At Fe, Ge and O, a coarser mesh of k-points may change the gradient by up to a quarter, or by 0.04 × 10²¹ V/m² where it is small.", "The remaining notes are on the crystal's structure and ground state.", "Started from a learned potential's guess instead, DFT relaxes the crystal into another form, with space group Pmma and 16.57 Å³ per atom, which is 34 meV per atom lower, and which the energy above the hull doesn't count.", "The ground state's bands, in r²SCAN, touch or overlap only slightly, and that functional can close a real gap."]}, "run_times": {"this_property": ["r²SCAN single point with electric field gradients, 2 runs (16 atoms, spin-polarised): 47 s (300 k-points) and 1.8 min (672 k-points) on 16 vCPUs (AMD EPYC).", "r²SCAN single point (16 atoms, 300 k-points, spin-polarised): 67 s on 16 vCPUs (AMD EPYC).", "Together these used 59 vCPU-minutes."]}}